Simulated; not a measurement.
{"subject": "InSb with S on 6.25% of the Sb sites (9.0×10²⁰ cm⁻³)", "series": ["Dopants on 6.25% of the Sb sites of InSb (9.0×10²⁰ cm⁻³)", "S on Sb in InSb"], "host": {"name": "InSb", "space_group": "F-43m", "conventional_vectors_ang": {"a": [6.521, 0.0, 0.0], "b": [0.0, 6.521, 0.0], "c": [0.0, 0.0, 6.521]}, "about": "Its lattice was relaxed beforehand in our DFT code, with r²SCAN+rVV10.", "conduction_edge_at": "Γ", "valence_edge_at": "Γ"}, "cell": {"about": "One neutral dopant in a periodic cell with the undoped lattice, so the dopants form an ordered array, all of them substitutional, with no pairs, clusters or compensating defects. It doesn't show whether so much can be dissolved, or how much of it would be active in a real sample. In particular, one neutral dopant can't form a negative DX centre by taking another's electron.", "formula": "In16Sb15S", "nearest_dopants_apart_ang": 11.3, "vectors_ang": [[-6.521, 6.521, 6.521], [6.521, -6.521, 6.521], [6.521, 6.521, -6.521]]}, "structure": {"method": "r²SCAN in VASP 6.6.1 (our patched build), on a k-mesh of 3×3×3, through Γ, with our own optimiser. PBEsol first relaxed 6 starts with no symmetry in a cell of 64 atoms: the dopant on its site, with its neighbours moved out or in, with a bond broken in either of two ways, and shaken. r²SCAN then relaxed the lowest few there, each with the symmetry that it nearly had, and the best once more with no symmetry and a bond stretched. The lowest, and up to three others that might be lower at this concentration, were then relaxed in this cell. A form with less symmetry is taken only if it's lower by about 0.03 eV. In r²SCAN, a dopant whose valence differs from the replaced atom's began with a moment, and unless one is given lost it, or was lower without it. A hybrid's own relaxation, which wasn't run, might trap a carrier that this leaves free.", "site": "Sb site, beside 4 In", "point_group": "-43m", "keeps_the_site's_symmetry": true, "dopant's_move_ang": 0.0, "bonds_ang": ["In 2.699", "In 2.699", "In 2.699", "In 2.699"], "the_replaced_atom's_bonds_ang": ["In 2.824", "In 2.824", "In 2.824", "In 2.824"], "atoms_near_the_dopant_ang": ["S 0.000 0.000 0.000", "In -1.558 -1.559 -1.559", "In 1.559 1.558 -1.559", "In 1.559 -1.559 1.558", "In -1.558 1.558 1.558"]}, "lattice_strain": {"method": "r²SCAN in VASP 6.6.1 (our patched build): the doped cell's stress, less the undoped cell's and corrected for the plane waves' cutoff and the forces left on its atoms, over the host's stiffness. This is the strain that would free the cell, to first order, averaged over the dopant's orientations. It includes the free carriers' own effect. The bands below are at the undoped lattice, and the gap's further change is the undoped host's under this strain, in r²SCAN.", "known_error": "Against measured lattices, for 17 dopants in Si, Ge, diamond, GaAs, GaSb and two oxides, the median error in the strain over the dopants' density was 0.25 Å³, or 9%, with every sign right, which passed our check. In those oxides, Nb's in SrTiO₃ was 1% too large, and Sn's in In₂O₃ 37% too small. It has no layered host. ", "mean_linear_strain_percent": -0.252, "linear_strain_over_the_dopants'_density_ang3": -2.79, "gap's_further_change_eV": 0.046}, "bands": {"method": "Each method is a self-consistent run in VASP 6.6.1 (our patched build) on the structure above, with a Gaussian smearing of 0.08 eV and no spin–orbit coupling. Our own script unfolds its orbitals by projecting them on the host's Bloch states. A doped cell's band edge is where most of the weight of the host's edge state has gone, so the dopant's own states may lie in the gap beyond it. Where the dopant splits degenerate states, an edge or valley is the mean of those that fold onto one k-point of the cell. Changes are from the same cell with no dopant, and an edge's own shift is against the mean potential at the cores of the host's atoms beyond the dopant's neighbours. A share on an atom is that of the weight within all the atoms' spheres. Carriers count as free where over half of their orbital (or 35%, if that gives a whole number of them) lies on the host's few states nearest the edge, or nearly all on its nearest dozen, and the edge itself holds some. Two filled orbitals that share one such state evenly count as one. The plane waves reach 330 eV, with the PAW files In_d_GW, S_GW and Sb_GW. The undoped host's Fermi surface for that many carriers comes from fine k-meshes of its primitive cell, in the same method, at 0 K, and gives the rigid bands' values. The unfolded band's shift and slope at 2 pairs of k-points then give the values with the dopant, and those with the same carriers in a uniform background in its place. Those points lie away from the array's Bragg planes, on HSE06's surface for the nearest of 0.5, 1, 2 or 3 carriers in the cell. An ordered array also slows an orbital just by mixing in the host's states that it folds nearby, as a random alloy wouldn't. So the slope is divided by that which the same mixture of up to 14 of the nearest would have in the rigid bands. The Fermi level and the edges keep the array's repulsion between those states, except among nearly level ones, whose mean is taken. The optical mass is ne²/ε₀ωp², with ωp unscreened, so a measured plasma edge lies lower by about √ε∞. It has no enhancement by phonons. None of these functionals has the carriers' dynamical screening, which narrows a real doped crystal's gap, and only the hybrid has part of their exchange. The absorption edge is the lowest vertical transition that the carriers don't block, whether or not it's allowed, with no excitons or band tails. The band that holds no carriers is taken to shift as its edge does. The array folds host states near the conduction edge onto each other, and the dopant's self-consistent potential mixes them. The scattering potential is the root-mean-square matrix element between those that first become nearly level, about 0.72 eV from the edge and 0.96 Å⁻¹ apart, times the cell's volume. Where a second band is nearly level at the same wavevector, the mean includes the element with it too, which may be zero by symmetry. In the Born approximation the rate of scattering between them goes as its square. It isn't a mobility, and says nothing of scattering between other states. It's left out where the dopant mixes them strongly with further levels.", "known_error": "The masses missed our check against measured plasma energies: for 10 pairs of host and dopant, HSE06's median error was 32%, and the meta-GGAs' 19 to 34%. In HSE06, Mo in In₂O₃ got no mass, and counts as a miss. P in Ge was within 1%, Sn in In₂O₃ about 10% too light, C in GaAs 45% too heavy, and Nb in SrTiO₃ 65% too light. Two labs' masses for Al in ZnO themselves differ by a factor of 1.8. The rise of the absorption edge, or of the Fermi level over the valence edge, missed our check: for 10 donors in oxides and GaN, HSE06's was always above the measured one, by a median of 0.24 eV, or 82%, and the meta-GGAs' by 0.23 to 0.29 eV. It had the right order in 39 of the 41 pairs of one lab's samples that differ by over 0.05 eV. The gap's narrowing by carriers missed our check: for Si in β-Ga₂O₃ and Zn in GaAs, HSE06 gave only about 12% of that inferred from measurements, and the meta-GGAs about 5%. In our tests on F in ZnO and Al in Si, a cutoff of 620 eV with finer grids moved the meta-GGAs' change of gap, Fermi level and mass by at most 1%. For Al in 54 atoms of Si, a finer k-mesh moved HSE06's by 3%, 1% and under 1%. The array's shape matters. For 147 dopants in two shapes of cell, scaled to one concentration, r²SCAN's change of gap differed by a median of 0.012 eV (28% of it), and for one in ten by over 0.04 eV, or more than its own size. Between two shapes of cell, for 120 donors and acceptors in r²SCAN, the dopant's effect on the Fermi level differed by a median of 0.006 eV (2% of its depth), and for one in ten by over 0.04 eV (9%). Its effect on the mass differed by under 4% of the mass for nine in ten. ", "HSE06, a screened hybrid": {"k_mesh": "2×2×2, shifted off Γ", "spin": "It was run without spin.", "outcome": "Each dopant gives 1 free electron to the host's conduction band, or 9.0×10²⁰ cm⁻³.", "undoped_gap_eV": 0.315, "gap_change_eV": -0.263, "conduction_edge": {"shift_eV": -0.4, "weight_kept_percent": 89, "on_the_dopant_percent": 3.1}, "valence_edge": {"shift_eV": -0.137, "weight_kept_percent": 91, "on_the_dopant_percent": 1.6}, "free_electrons": {"with_the_dopant": {"fermi_level_above_the_conduction_edge_eV": 1.219, "fermi_level_above_the_valence_edge_eV": 1.271, "absorption_edge's_rise_eV": 1.029, "optical_mass_in_electron_masses": 0.218, "unscreened_plasma_energy_eV": 2.39}, "undoped_in_a_uniform_background": {"gap_change_eV": -0.036, "fermi_level_above_the_conduction_edge_eV": 1.131, "absorption_edge's_rise_eV": 1.167, "optical_mass_in_electron_masses": 0.197, "unscreened_plasma_energy_eV": 2.51}, "undoped_with_rigid_bands": {"fermi_level_above_the_conduction_edge_eV": 1.124, "absorption_edge's_rise_eV": 1.197, "optical_mass_in_electron_masses": 0.2, "unscreened_plasma_energy_eV": 2.49, "states_at_the_fermi_level_per_eV_cm3": 3.9e+21}}, "band_at_the_fermi_surface": {"slope_over_the_undoped_band's": 0.92, "at_each_pair_of_k_points": [0.92, 0.92], "with_only_the_seven_nearest_put_down_to_the_array": 0.87, "with_the_array's_own_slowing": 0.72, "weight_kept_percent": 66, "on_the_dopant_percent": 5.5, "mostly_in_its_shell": "s", "on_the_replaced_atom_when_undoped_percent": 3.0}, "scattering_potential_for_electrons_eV_ang3": 110.0, "notes": ["The dopant's effect on the Fermi level's depth is uncertain, as another method's note shows.", "The mass with the dopant is rough, and may change much with the cell, since the band keeps only 66% of its weight at the sampled k-points."]}, "r²SCAN, a meta-GGA": {"k_mesh": "6×6×6, shifted off Γ", "spin": "It was run without spin.", "outcome": "Each dopant gives 1 free electron to the host's conduction band, or 9.0×10²⁰ cm⁻³.", "gap_change_eV": -0.217, "conduction_edge": {"shift_eV": -0.353, "weight_kept_percent": 89, "on_the_dopant_percent": 2.9, "split_between": [{"shift_eV": -0.353, "weight_percent": 89}, {"shift_eV": 1.323, "weight_percent": 7}]}, "valence_edge": {"shift_eV": -0.136, "weight_kept_percent": 91, "on_the_dopant_percent": 1.7}, "free_electrons": {"with_the_dopant": {"fermi_level_above_the_conduction_edge_eV": 1.162, "fermi_level_above_the_valence_edge_eV": 1.051, "absorption_edge's_rise_eV": 1.01, "optical_mass_in_electron_masses": 0.224, "unscreened_plasma_energy_eV": 2.36}, "undoped_in_a_uniform_background": {"gap_change_eV": -0.004, "fermi_level_above_the_conduction_edge_eV": 1.076, "absorption_edge's_rise_eV": 1.136, "optical_mass_in_electron_masses": 0.203, "unscreened_plasma_energy_eV": 2.48}, "undoped_with_rigid_bands": {"fermi_level_above_the_conduction_edge_eV": 1.082, "absorption_edge's_rise_eV": 1.148, "optical_mass_in_electron_masses": 0.204, "unscreened_plasma_energy_eV": 2.47, "states_at_the_fermi_level_per_eV_cm3": 4.1e+21}, "rigid_bands'_change_with_spin_orbit_coupling": {"fermi_level's_depth_eV": -0.127, "optical_mass_percent": 1}}, "band_at_the_fermi_surface": {"slope_over_the_undoped_band's": 0.91, "at_each_pair_of_k_points": [0.91, 0.91], "with_only_the_seven_nearest_put_down_to_the_array": 0.87, "with_the_array's_own_slowing": 0.72, "weight_kept_percent": 68, "on_the_dopant_percent": 5.1, "mostly_in_its_shell": "s", "on_the_replaced_atom_when_undoped_percent": 2.9}, "scattering_potential_for_electrons_eV_ang3": 100.0, "notes": ["The dopant's effect on the Fermi level's depth is uncertain. Against the uniform background it's +0.09 eV by the sampled k-points, but +0.03 eV by the two cells' own k-meshes, of a depth of 1.16 eV.", "The mass with the dopant is rough, and may change much with the cell, since the band keeps only 68% of its weight at the sampled k-points.", "The conduction edge has fallen below the valence edge, so the gap is inverted."]}, "TASK, a meta-GGA made for band gaps": {"k_mesh": "6×6×6, shifted off Γ", "spin": "It was run without spin.", "outcome": "Each dopant gives 1 free electron to the host's conduction band, or 9.0×10²⁰ cm⁻³.", "gap_change_eV": -0.209, "conduction_edge": {"shift_eV": -0.358, "weight_kept_percent": 91, "on_the_dopant_percent": 3.2, "split_between": [{"shift_eV": -0.358, "weight_percent": 91}, {"shift_eV": 1.631, "weight_percent": 7}]}, "valence_edge": {"shift_eV": -0.15, "weight_kept_percent": 91, "on_the_dopant_percent": 1.6}, "free_electrons": {"with_the_dopant": {"fermi_level_above_the_conduction_edge_eV": 1.186, "fermi_level_above_the_valence_edge_eV": 1.38, "absorption_edge's_rise_eV": 1.067, "optical_mass_in_electron_masses": 0.233, "unscreened_plasma_energy_eV": 2.31}, "undoped_in_a_uniform_background": {"gap_change_eV": -0.018, "fermi_level_above_the_conduction_edge_eV": 1.116, "absorption_edge's_rise_eV": 1.187, "optical_mass_in_electron_masses": 0.212, "unscreened_plasma_energy_eV": 2.42}, "undoped_with_rigid_bands": {"fermi_level_above_the_conduction_edge_eV": 1.122, "absorption_edge's_rise_eV": 1.212, "optical_mass_in_electron_masses": 0.214, "unscreened_plasma_energy_eV": 2.41, "states_at_the_fermi_level_per_eV_cm3": 4.5e+21}}, "band_at_the_fermi_surface": {"slope_over_the_undoped_band's": 0.92, "at_each_pair_of_k_points": [0.92, 0.91], "with_only_the_seven_nearest_put_down_to_the_array": 0.88, "with_the_array's_own_slowing": 0.71, "weight_kept_percent": 68, "on_the_dopant_percent": 5.7, "mostly_in_its_shell": "s", "on_the_replaced_atom_when_undoped_percent": 3.3}, "scattering_potential_for_electrons_eV_ang3": 97.0, "notes": ["The dopant's effect on the Fermi level's depth is uncertain. Against the uniform background it's +0.07 eV by the sampled k-points, but +0.02 eV by the two cells' own k-meshes, of a depth of 1.19 eV.", "The mass with the dopant is rough, and may change much with the cell, since the band keeps only 68% of its weight at the sampled k-points."]}, "LAK, a meta-GGA made for gaps and bonding": {"k_mesh": "6×6×6, shifted off Γ", "spin": "It was run without spin.", "outcome": "Each dopant gives 1 free electron to the host's conduction band, or 9.0×10²⁰ cm⁻³.", "gap_change_eV": -0.23, "conduction_edge": {"shift_eV": -0.364, "weight_kept_percent": 88, "on_the_dopant_percent": 3.1}, "valence_edge": {"shift_eV": -0.134, "weight_kept_percent": 91, "on_the_dopant_percent": 1.6}, "free_electrons": {"with_the_dopant": {"fermi_level_above_the_conduction_edge_eV": 1.083, "fermi_level_above_the_valence_edge_eV": 1.2, "absorption_edge's_rise_eV": 0.919, "optical_mass_in_electron_masses": 0.23, "unscreened_plasma_energy_eV": 2.33}, "undoped_in_a_uniform_background": {"gap_change_eV": -0.01, "fermi_level_above_the_conduction_edge_eV": 0.996, "absorption_edge's_rise_eV": 1.053, "optical_mass_in_electron_masses": 0.208, "unscreened_plasma_energy_eV": 2.45}, "undoped_with_rigid_bands": {"fermi_level_above_the_conduction_edge_eV": 0.999, "absorption_edge's_rise_eV": 1.065, "optical_mass_in_electron_masses": 0.208, "unscreened_plasma_energy_eV": 2.44, "states_at_the_fermi_level_per_eV_cm3": 4.1e+21}}, "band_at_the_fermi_surface": {"slope_over_the_undoped_band's": 0.91, "at_each_pair_of_k_points": [0.91, 0.91], "with_only_the_seven_nearest_put_down_to_the_array": 0.86, "with_the_array's_own_slowing": 0.71, "weight_kept_percent": 67, "on_the_dopant_percent": 5.3, "mostly_in_its_shell": "s", "on_the_replaced_atom_when_undoped_percent": 3.1}, "scattering_potential_for_electrons_eV_ang3": 100.0, "notes": ["The dopant's effect on the Fermi level's depth is uncertain. Against the uniform background it's +0.09 eV by the sampled k-points, but +0.03 eV by the two cells' own k-meshes, of a depth of 1.08 eV.", "The mass with the dopant is rough, and may change much with the cell, since the band keeps only 67% of its weight at the sampled k-points."]}}, "run_times": ["PBEsol relaxation of a doped cell in VASP, 6 runs (64 atoms): 265 to 508 s each on 8 vCPUs (AMD EPYC, Intel Xeon).", "r²SCAN relaxation of a doped cell in VASP, 2 runs (64 atoms): 894 to 3,773 s each on 32 vCPUs (AMD EPYC, Intel Xeon).", "r²SCAN relaxation of a doped cell in VASP (32 atoms): 546 s on 8 vCPUs (AMD EPYC).", "r²SCAN bands of the doped cell in VASP (32 atoms): 556 s on 16 vCPUs (Intel Xeon).", "r²SCAN stress of the doped cell in VASP (32 atoms): 994 s on 16 vCPUs (Intel Xeon).", "r²SCAN stress of the undoped cell in VASP (32 atoms): 1,117 s on 16 vCPUs (AMD EPYC).", "r²SCAN bands of the undoped cell in VASP (32 atoms): 851 s on 16 vCPUs (AMD EPYC).", "r²SCAN bands of the undoped cell with carriers in a uniform background in VASP (32 atoms): 669 s on 16 vCPUs (AMD EPYC).", "TASK bands of the doped cell in VASP (32 atoms): 785 s on 16 vCPUs (AMD EPYC).", "TASK bands of the undoped cell in VASP (32 atoms): 897 s on 16 vCPUs (AMD EPYC).", "TASK bands of the undoped cell with carriers in a uniform background in VASP (32 atoms): 763 s on 16 vCPUs (Intel Xeon).", "LAK bands of the doped cell in VASP (32 atoms): 812 s on 16 vCPUs (AMD EPYC).", "LAK bands of the undoped cell in VASP (32 atoms): 1,055 s on 16 vCPUs (AMD EPYC).", "LAK bands of the undoped cell with carriers in a uniform background in VASP (32 atoms): 634 s on 16 vCPUs (AMD EPYC).", "HSE06 bands of the doped cell in VASP (32 atoms): 1,369 s on 32 vCPUs (AMD EPYC).", "HSE06 bands of the undoped cell in VASP (32 atoms): 1,441 s on 32 vCPUs (Intel Xeon).", "HSE06 bands of the undoped cell with carriers in a uniform background in VASP (32 atoms): 1,662 s on 32 vCPUs (AMD EPYC)."]}